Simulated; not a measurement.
{"film": "CuAl2", "face": "θ-CuAl₂(101)", "precursor": "Cu(hfac)(vtms)", "co_reactants": ["Al(CH3CH(CH2)CH3)3"], "abbreviations": {"CH3CH(CH2)CH3": "isobutyl, C4H9", "vtms": "vinyltrimethylsilane, SiC5H12", "Hhfac": "hexafluoroacetylacetone (enol), C5H2O2F6", "hfac": "hexafluoroacetylacetonate, C5HO2F6"}, "about": "A calculated cycle of thermal atomic layer deposition (ALD), in growth on one face of the film itself, so it says nothing of nucleation on another material. Its values are calculated, and use a measurement only where they say so. The precursor and the process may never have been tried, and volatility wasn't calculated. * marks an adsorbed species, (g) a gas and (s) a solid. Formulas show which atoms are joined, and no multiple bonds.", "caveat": "In rev-vdW-DF2's tests of this slab with Cl, CO and an adatom, a finer k-mesh than the energies' moved an energy of adsorption by up to 0.03 eV (2.5%), a wider cell (where the site was the same) by 0.01 eV (1.1%), and more held layers by 0.11 eV (10.4%), where the percentages are of those energies' mean size. By rev-vdW-DF2's static energies this ending would take up more Al even at the film's Al-poor limit, so a lone fragment here binds to a face that would probably be partly covered. The film is taken to be this form of the crystal, though it may grow in another, or be amorphous.", "series": ["Thermal ALD on θ-CuAl₂(101) with Al(CH3CH(CH2)CH3)3, in which the metal's precursor changes", "Thermal ALD on θ-CuAl₂(101) from Cu(hfac)(vtms), in which the co-reactant changes", "Thermal ALD from Cu(hfac)(vtms) and Al(CH3CH(CH2)CH3)3, in which the film or its face changes"], "conditions": "Cu(hfac)(vtms) at 10 Pa for 2 s, then Al(CH3CH(CH2)CH3)3 at 100 Pa for 10 s, each followed by 5 s in vacuum.", "method": {"slab": "The slab was cut from the crystal at rev-vdW-DF2's lattice (a = 6.044, c = 4.870 Å), and is 6.3 Å thick, with its lowest 42% of atoms held and Al and Cu outermost. In rev-vdW-DF2 its surface energy is 20% above that of the lowest face that was tried, (001), at chemical potentials midway between those of the film's equilibria with its two neighbouring solids.", "dft": "Plane-wave PAW DFT in our DFT code. Each adsorbed fragment and each step was calculated alone on a slab about 11 to 14 Å wide. Learned potentials proposed poses and paths, and rev-vdW-DF2 gave the structures and the adsorbates' harmonic vibrations. r²SCAN+rVV10, optB88-vdW and RPBE are single points on those. optB88-vdW is close kin to rev-vdW-DF2, so their agreement shows little. RPBE has no dispersion, and can leave a molecule unbound on those structures, which acts as a false barrier to its landing, so its kinetics means little for bulky precursors.", "network": "The steps were listed by rule: the loss of each ligand, the scissions of small fragments, chosen transfers of H and of ligands, and the ways to volatile products. A step outside that list may be faster. A metal complex or silane that any of our cycles doses is taken only in the pose in which it lands, even where a step makes it on the face. Some have a form that is lower by 0.2 to about 2 eV, so such a step can be far too slow. A larger ligand breaks down only by the one or two routes that a rough search with the learned potential PET-MAD found easiest, and takes H in one order. That choice matters: for one Ru precursor, adding other cycles' carbon fragments cut the growth 7 to 600 times, and the precursor's own deposition thousands of times. The co-reactant by itself runs on all this cycle's steps, which depend on the precursor's ligands, so its own deposit, and whether growth counts as self-limited, can differ greatly between cycles on one face.", "rates": "Harmonic transition-state theory, on the adsorbates' own modes less a saddle's lowest, with those under 50 cm⁻¹ raised to that, and ideal gases with their full entropy. There's no tunnelling, and equivalent paths count once. Diffusion and a molecule's landing in its adsorbed state are assumed to have no barrier. An atom joins or leaves a solid, with no barrier, as a bare adatom. On a flat face a lone one usually lies well above the solid, so the last ligand may leave more easily at a real step or island. A metal atom can also do so with one of the face's O, as at a kink, and in a further run with one halogen. Either can give etching, which may or may not be real. Where DFT's layers of a compound film's own elements, or of Al or Zn, gather into islands, atoms also pass straight between those and the solids, which can speed etching as well as growth, though a step's values are a lone adatom's. Other atoms first have to leave theirs.", "simulation": "Our own mean-field rate equations, with 15 sites a nm² and nothing fitted to measurements, ran from the clean face for up to 100 cycles. Residues can go on building up for thousands, so even a growth that isn't marked as still changing may later fall, or stop. By-products never return, one with a metal, Si or B but no C or H leaves no faster than its vapour pressure in that functional allows (where it isn't also a reactant, and the calculated solids and 100 Pa of O2 can make it up; RPBE's is often many powers of ten above the others', and can give false etching), and the face keeps its structure. In a cycle, residues stay on top and block the face, and a solid that their chemical potentials favour is only noted. The precursor was also run by itself, on the steps that all its cycles on this face share, and once more with its metal's carbides, nitrides, oxides and phosphides free to grow and one atomic layer of the film within reach. Any carbon of its own can also become graphite, with no barrier, in a third such run, and in no other. In those three its own O, and its N except on a nitride, are crowded as its other fragments are. No other solid has a surface of its own, so the model can miss the growth of an oxide that ends a real window. The cycles ended sooner only where they repeated exactly, or were very slow to integrate. Any others are marked as still changing if their deposit varied by over 5% plus 0.005 atoms a nm² in the last 30, unless they swing. A swing's mean can depend on the time steps. The metal and each calculated compound of the film's two elements can grow, with no barrier to nucleation or to mixing, though a bare metal atom reaches a compound only through its pure solid, and one atomic layer of the earlier film can react in each cycle, or in the whole of a reactant's run by itself. Many windows rest on that depth. Bare foreign adatoms that are under 1e-20 a site name no solid, unless the face also holds islands of them, or bare carbon chains.", "crowding": "A fragment's binding weakens as in DFT's layers of it, or of one with the same two or more atoms other than H, and steeply beyond the densest, which a small cell can make too sharp for a large ligand. Any other, and NH3, is raised by the layer's spreading pressure times its van der Waals footprint, and if it's volatile by at most its binding. Any attraction in DFT's layers is left out, unless single atoms gather into islands. A gas with a calculated vapour pressure counts as volatile above 1e-4 Pa, a sharp switch that can itself start or stop the growth. Only this cycle's own layers lend their curves, so another cycle on this face may crowd the same fragment differently. A molecule that may lie on top of the layer takes almost no room, so one that evaporates slowly can pile up past a layer. A metal complex's saddle is raised as its reactants are, and any other by the mean of its two sides. There are no hydrogen bonds between unlike species, so NH3 and H2O are hindered too much. In 5678 of our rev-vdW-DF2 calculations of a fragment or a saddle in a layer of another, made after this rule was chosen, the mean rise was 0.52 eV, and 0.80 eV by this rule, whose mean error was 0.50 eV (77% of the rises' mean size). 40% of those layers were of O, CO, Cl or F, and 75% on pure metals. A full layer can jam, since a step's products need their whole size in it, which can give a false lack of growth. Growth can be very sensitive to those sizes: making one residue 7% smaller cut one cycle's a hundredfold, and giving fragments that differ only in H their own sizes, in place of one, moved some onsets by over 200 K, in several functionals alike. The model also assumes that H crowds only H, that bare metal atoms crowd only each other, that a co-reactant's own O, N, halogen, Si, B, Al or Zn species crowd only each other (but for O beside a halide or oxide precursor), and that all the rest crowd each other. In DFT's layers those groups do crowd each other. The assumption stands in for a real layer's defects and for reactions on top of it, so the groups' amounts can add up to more than a real face holds. One further run has a single group. Where a layer was calculated in two cells, and its lone fragment binds more strongly in the wider one than in the narrower, that gain is left out, as is any smaller repulsion."}, "checks_against_measurements": ["This model missed our pass mark against published processes (70% of each outcome right, and temperatures within 50 K, better than guessing their median and 75% in order). So did an earlier version, whose cases guided its changes. It ran at its own doses, on flat faces, and is fitted to no case, but wasn't built blind to any. Growth counted, self-limited or not, at any temperature that the paper tried, unless one foreign solid stayed favoured. The figures are rev-vdW-DF2's. Its new cases are too few for a pass. Of 6 processes that grew the metal, it grew it in 3, but all of those are just old cases with one more dose. In 6 that grew an oxide or a nitride, it grew no metal, but nothing else either. For 7 precursors, its temperatures of decomposition were a mean 219 K from the published ones (42% of the absolute temperature; +162 K with its sign), or 120 K (23%; +40 K) if their carbon can become graphite, against 85 K for guessing their median. Many of the published ones are only upper bounds, and one is disputed. On the old cases, which are no test of the changes, it grew the metal in 19 of the 24 that did (RPBE in 4, and rev-vdW-DF2 in 2 if every adsorbate crowds every other), and wrongly in 3 of the 11 that didn't. It was off by 78 K (16%; +58 K) in 18 lowest reported temperatures of growth, against 47 K for guessing, and by 267 K (50%; +255 K) in 8 of decomposition, or 126 K (24%; +37 K) with graphite, against 86 K. Temperatures outside 50 to 650 °C count as those ends, and without graphite 9 of the 15 precursors didn't decompose below 650 °C. Most of the processes that grew the metal burn the ligands of Ru, Rh or Ir, and none confirms the model's growth from a chloride, or of a silicide or an aluminide.", "The model also missed our pass mark on published processes for Co, Cu, Ni, Pt, W and four nitrides, with no silicide or aluminide among them. They were listed beforehand, but the model was then changed after runs on closely related cycles, and a few weren't calculated. In rev-vdW-DF2 it grew the metal in 13 of 15 that did (7 if every adsorbate crowds every other, and 4 in RPBE), though two of those were only a Cu precursor's own decomposition. The count stayed at 13 until more of nitrogen's steps were added, which made it 14, but that came after these results had been seen, so the gain is no test. It grew the metal in just 2 of 12 more that had been set aside as poorer tests. It grew a conducting nitride in 2 of 10 that did, and only from 450 °C. Of 28 that gave an oxide, another nitride or nothing, it wrongly grew the conductor in 11 (4 with that crowding), and nothing in 14. With O₂ or O₃ as the only co-reactant, all 12 processes of Co, Cu, Ni and W really gave oxides, but it gave the metal in 7. It was off by a mean 122 K (23% of the absolute temperature; +89 K with its sign) in 11 lowest reported temperatures of growth, most of all on the nitrides, against 79 K for guessing their median. In 11 temperatures of decomposition, many only bounds and none on Cu or Ni, it was off by 264 K (51%; +264 K), or 135 K (26%; +84 K) with graphite, against 66 K. Those figures count as 650 °C the 2 that didn't grow below that, and the 7 that didn't decompose (1 with graphite).", "Against the tabulated enthalpies of 26 whole reactions of 12 precursors (halides, carbonyls and RuO₄), for each molecule of precursor, the mean absolute error was 1.57 eV (47% of the mean size) in rev-vdW-DF2, 1.59 (47%) in r²SCAN+rVV10, 1.94 (57%) in optB88-vdW and 1.76 (52%) in RPBE. Every one was too far uphill in every method, so the methods' spread doesn't show this error. VASP repeated three of them in all but RPBE, and was a further 0.05 to 0.36 eV uphill (2% to 13% of the error). In rev-vdW-DF2, 93 differences between them of over 0.3 eV (5.1 on average) were 15% off, and 95% had the right sign. So rev-vdW-DF2 missed our pass mark (0.5 eV and 15%). For 3 that burn two precursors' ligands, the mean absolute error was 5.53 eV (8.9% of the mean size) in rev-vdW-DF2, 4.46 (7.1%) in r²SCAN+rVV10, 5.67 (9.1%) in optB88-vdW and 4.88 (7.8%) in RPBE. So rev-vdW-DF2 missed our pass mark (the same).", "Against 15 barriers of small molecules on Ru, Rh, Ir and NiAl, derived from measurements (three are those of functionals that match molecular beams, one of them RPBE), the mean absolute error was 0.41 eV (46% of the mean size) in rev-vdW-DF2, 0.50 (55%) in r²SCAN+rVV10, 0.35 (39%) in optB88-vdW and 0.16 (18%) in RPBE. On average rev-vdW-DF2 put the 7 from the gas 0.56 eV (77%) too low, the 5 splittings on the surface 0.29 eV (31%) too low and the 3 recombinations 0.28 eV (22%) too high. In rev-vdW-DF2, 29 differences between them of over 0.2 eV (0.87 on average) were 58% off, and 86% had the right sign. So rev-vdW-DF2 missed our pass mark (0.2 eV and 25%, with differences under 50% off and 85% right in sign). RPBE met it. Trends between faces are barely tested. No measured case had a halogen, a precursor or a large ligand, or was on Mo or a silicide.", "Against 9 binding energies of H, O and small molecules on Ru, Rh and Ir, derived from measurements, the mean absolute error was 0.33 eV (29% of the mean size) in rev-vdW-DF2, 0.49 (43%) in r²SCAN+rVV10, 0.33 (29%) in optB88-vdW and 0.29 (25%) in RPBE. In rev-vdW-DF2, all of them were too strong. RPBE's error is mostly that of NH₃ and two alkanes, which it binds too weakly or not at all. In rev-vdW-DF2, 7 differences between them of over 0.2 eV (0.61 on average) were 25% off, and 100% had the right sign. So rev-vdW-DF2 missed our pass mark (0.2 eV and 25%, with differences under 50% off and 85% right in sign). Trends between faces are barely tested. No measured case had a halogen, a precursor or a large ligand, or was on Mo or a compound."], "this_network": {"fragments": 112, "steps": {"with a saddle": 142, "with no saddle on their lowest proposed path": 2, "with an estimated top": 1, "dropped, since a fragment of theirs falls apart by itself": 1}, "layers": 17}, "how_steps_are_given": "Each functional's list is the reaction energy and the barrier (electronic, in eV), and log10 of the rate constant per second at 200, 300 and 400 °C. All are for the bare face, and count from reactants that lie apart, so crowding changes them. A rate is the constant times each reactant's coverage, and a landing's is for one site at its dose's pressure. The bonds and the prefactor are rev-vdW-DF2's, and the prefactor goes with the electronic barrier at 300 °C. The lists of fastest steps rank only scissions, chosen transfers and desorption, and not additions or most other reverse steps, which may be faster.", "cycle": {"simulation": "rev-vdW-DF2's at 400 °C", "outcome": "no growth of CuAl2, with solid C favoured; the co-reactant by itself, from the clean face, goes on depositing its own metal", "route": "A closed route for one unit of film, which doesn't run at any useful rate. It's pieced together from the commonest steps in any of that simulation's cycles, with a preference for taking up a co-reactant and for ordinary by-products.", "net": {"reaction": "Cu(hfac)(vtms)(g) + 2 Al(CH3CH(CH2)CH3)3(g) → CuAl2(s) + vtms(g) + 3/5 CF2CCHCCF(g) + 11/10 CH3CH(CH3)CH3(g) + 49/10 CH3C(CH2)CH3(g) + 2 CO(g) + 21/5 HF(g)", "electronic energy, and free energy at 200, 300 and 400 °C with each gas at 1 bar, in eV": {"rev-vdW-DF2": [5.43, -3.51, -5.22, -6.93], "r²SCAN+rVV10": [6.39, -2.55, -4.27, -5.98], "optB88-vdW": [5.73, -3.21, -4.92, -6.63], "RPBE": [2.79, -6.15, -7.87, -9.58]}, "agreement": "The functionals agree on the sign at 300 °C, where they differ by up to 3.60 eV, or 65% of its mean size.", "by_other_methods": {"about": "Enthalpy at 298 K, partly from measurement. The gases and the solid's free atoms are in each method, in Gaussians, with rev-vdW-DF2's vibrations. The atoms condense by their elements' measured enthalpies of sublimation (CRC Handbook, 2000), and a compound forms from its elements in rev-vdW-DF2. It has no spin–orbit coupling, whose lowering of a heavy atom would put deposition further downhill. No rate or simulation uses it. Against the tabulated enthalpies of 12 reductions of gaseous halides and oxides by H₂, the mean absolute error was 0.46 eV (20% of the mean size) in ωB97M-V, 0.55 (23%) in ωB97M(2) and 0.35 (15%) in CCSD(T). So ωB97M-V missed our pass mark (0.5 eV and 15%). On the 26 reactions by which the slabs' methods were checked, the mean absolute error was 0.72 eV (21% of the mean size) in ωB97M-V, 0.85 (25%) in ωB97M(2) and 0.32 (9.4%) in CCSD(T). On the 3 that burn ligands, the mean absolute error was 1.68 eV (2.7% of the mean size) in ωB97M-V, 1.68 (2.7%) in ωB97M(2) and 0.32 (2.1%) in CCSD(T) (on the 1 that gave a value). No scored case had Rh or Ir.", "enthalpy_at_25_°C_eV": {"CCSD(T)": 4.4, "ωB97M-V": 4.81, "ωB97M(2)": 4.92}}}, "doses": [{"dose": "Cu(hfac)(vtms)", "sum": "2/7 CuAl2(s) + Cu(hfac)(vtms)(g) → 1/7 Cu9Al4(s) + vtms(g) + 3/5 CF2CCHCCF(g) + 2/5 CCCHCC* + 21/5 F* + 2 O*", "steps": [{"step": "Cu(hfac)(vtms)(g) → Cu(hfac)(vtms)*", "rev-vdW-DF2": [-2.15, 0.0, 3.6, 3.6, 3.5], "r²SCAN+rVV10": [-2.47, 0.0, 3.6, 3.6, 3.5], "optB88-vdW": [-2.48, 0.0, 3.6, 3.6, 3.5], "RPBE": [-0.21, 0.0, 0.0, -0.2, -0.4]}, {"step": "Cu(hfac)(vtms)* → Cu(vtms)* + hfac*", "rev-vdW-DF2": [-0.94, 0.07, 11.9, 12.1, 12.1], "r²SCAN+rVV10": [-1.11, 0.13, 11.2, 11.5, 11.7], "optB88-vdW": [-0.77, 0.06, 12.0, 12.1, 12.2], "RPBE": [-0.21, 0.0, 13.0, 13.1, 13.1], "bonds_at_the_saddle": "Cu–O 2.63 Å", "log10_prefactor": 12.6}, {"step": "hfac* → CF2C(O)CHC(CF3)O* + F*", "times": "2/5", "rev-vdW-DF2": [-1.23, 0.25, 10.7, 11.1, 11.4], "r²SCAN+rVV10": [-1.19, 0.29, 10.3, 10.8, 11.2], "optB88-vdW": [-1.32, 0.21, 11.2, 11.5, 11.8], "RPBE": [-1.88, 0.27, 10.5, 11.0, 11.3], "bonds_at_the_saddle": "C–F 1.96 Å", "log10_prefactor": 13.3}, {"step": "hfac* → CF3CCHC(CF3)O* + O*", "times": "3/5", "note": "In DFT further bonds parted beyond its top.", "rev-vdW-DF2": [-1.4, 0.42, 9.0, 9.7, 10.2], "r²SCAN+rVV10": [-1.34, 0.51, 8.0, 8.9, 9.5], "optB88-vdW": [-1.56, 0.36, 9.6, 10.2, 10.6], "RPBE": [-1.53, 0.56, 7.5, 8.5, 9.2], "bonds_at_the_saddle": "C–O 1.84 Å", "log10_prefactor": 13.4}, {"step": "CF2C(O)CHC(CF3)O* → CF3C(O)CHC(CF)O* + F*", "times": "2/5", "rev-vdW-DF2": [-2.23, 0.25, 9.6, 10.0, 10.2], "r²SCAN+rVV10": [-2.35, 0.23, 9.8, 10.1, 10.3], "optB88-vdW": [-2.3, 0.21, 10.0, 10.3, 10.4], "RPBE": [-2.09, 0.58, 6.1, 7.0, 7.7], "bonds_at_the_saddle": "C–F 1.57 Å", "log10_prefactor": 12.1}, {"step": "CF3CCHC(CF3)O* → CF3CCHC(CF2)O* + F*", "times": "3/5", "rev-vdW-DF2": [-1.3, 0.17, 10.9, 11.2, 11.4], "r²SCAN+rVV10": [-1.49, 0.16, 11.0, 11.3, 11.5], "optB88-vdW": [-1.41, 0.15, 11.1, 11.4, 11.5], "RPBE": [-0.88, 0.28, 9.7, 10.2, 10.6], "bonds_at_the_saddle": "C–F 1.60 Å", "log10_prefactor": 12.7}, {"step": "CF3CCHC(CF2)O* → CF2CCHC(CF2)O* + F*", "times": "3/5", "rev-vdW-DF2": [-1.23, 0.23, 10.1, 10.5, 10.8], "r²SCAN+rVV10": [-1.23, 0.2, 10.4, 10.7, 11.0], "optB88-vdW": [-1.29, 0.22, 10.2, 10.6, 10.9], "RPBE": [-1.52, 0.29, 9.5, 10.0, 10.4], "bonds_at_the_saddle": "C–F 1.62 Å", "log10_prefactor": 12.5}, {"step": "CF3C(O)CHC(CF)O* → CF2C(O)CHC(CF)O* + F*", "times": "2/5", "rev-vdW-DF2": [-0.65, 0.61, 6.7, 7.7, 8.5], "r²SCAN+rVV10": [-0.86, 0.71, 5.5, 6.8, 7.7], "optB88-vdW": [-0.73, 0.58, 7.0, 8.0, 8.7], "RPBE": [-0.32, 0.84, 4.2, 5.7, 6.8], "bonds_at_the_saddle": "C–F 1.67 Å", "log10_prefactor": 13.1}, {"step": "CF2CCHC(CF2)O* → CFCCHC(CF2)O* + F*", "times": "3/5", "rev-vdW-DF2": [-1.52, 0.41, 8.1, 8.8, 9.3], "r²SCAN+rVV10": [-1.67, 0.45, 7.7, 8.4, 9.0], "optB88-vdW": [-1.62, 0.4, 8.2, 8.9, 9.3], "RPBE": [-1.15, 0.66, 5.4, 6.6, 7.4], "bonds_at_the_saddle": "C–F 1.62 Å", "log10_prefactor": 12.4}, {"step": "CF2C(O)CHC(CF)O* → CC(O)CHC(CF2)O* + F*", "times": "2/5", "rev-vdW-DF2": [-2.23, 0.18, 11.1, 11.3, 11.5], "r²SCAN+rVV10": [-2.35, 0.39, 8.9, 9.5, 9.9], "optB88-vdW": [-2.3, 0.12, 11.8, 11.9, 12.0], "RPBE": [-2.06, 0.28, 10.0, 10.5, 10.8], "bonds_at_the_saddle": "C–F 1.75 Å", "log10_prefactor": 12.9}, {"step": "Cu(vtms)* → Cu* + vtms*", "rev-vdW-DF2": [-0.04, 0.39, 8.2, 8.9, 9.4], "r²SCAN+rVV10": [0.06, 0.54, 6.6, 7.6, 8.3], "optB88-vdW": [-0.13, 0.3, 9.2, 9.8, 10.1], "RPBE": [0.0, 0.48, 7.3, 8.1, 8.7], "bonds_at_the_saddle": "Cu–C 3.09 Å", "log10_prefactor": 12.4}, {"step": "CC(O)CHC(CF2)O* → CCCHC(CF2)O* + O*", "times": "2/5", "rev-vdW-DF2": [-1.09, 0.8, 5.4, 6.9, 7.9], "r²SCAN+rVV10": [-0.86, 1.1, 2.2, 4.3, 5.7], "optB88-vdW": [-1.24, 0.71, 6.3, 7.6, 8.6], "RPBE": [-0.98, 0.67, 6.7, 8.0, 8.9], "bonds_at_the_saddle": "C–O 1.97 Å", "log10_prefactor": 13.9}, {"step": "CFCCHC(CF2)O* → CF2CCHCCF* + O*", "times": "3/5", "rev-vdW-DF2": [-1.23, 0.62, 7.6, 8.7, 9.4], "r²SCAN+rVV10": [-1.2, 0.77, 6.1, 7.4, 8.3], "optB88-vdW": [-1.37, 0.58, 8.1, 9.1, 9.8], "RPBE": [-1.3, 0.67, 7.1, 8.3, 9.1], "bonds_at_the_saddle": "O–C 1.71 Å", "log10_prefactor": 14.2}, {"step": "vtms* → vtms(g)", "rev-vdW-DF2": [0.89, 0.89, 8.9, 10.5, 11.5], "r²SCAN+rVV10": [1.03, 1.03, 7.4, 9.3, 10.5], "optB88-vdW": [0.98, 0.98, 8.0, 9.7, 10.9], "RPBE": [-0.17, 0.0, 13.0, 13.1, 13.1], "log10_prefactor": 18.3}, {"step": "CCCHC(CF2)O* → CCCHC(CF)O* + F*", "times": "2/5", "rev-vdW-DF2": [-1.53, 0.48, 7.6, 8.4, 9.0], "r²SCAN+rVV10": [-1.96, 0.33, 9.3, 9.8, 10.1], "optB88-vdW": [-1.62, 0.47, 7.8, 8.6, 9.1], "RPBE": [-1.38, 0.8, 4.2, 5.6, 6.6], "bonds_at_the_saddle": "C–F 1.73 Å", "log10_prefactor": 12.6}, {"step": "CF2CCHCCF* → CF2CCHCCF(g)", "times": "3/5", "rev-vdW-DF2": [3.83, 3.83, -20.3, -13.3, -8.3], "r²SCAN+rVV10": [4.16, 4.16, -23.9, -16.2, -10.8], "optB88-vdW": [3.96, 3.96, -21.7, -14.4, -9.3], "RPBE": [2.51, 2.51, -6.3, -1.7, 1.5], "log10_prefactor": 20.4}, {"step": "CCCHC(CF)O* → CCCHC(C)O* + F*", "times": "2/5", "rev-vdW-DF2": [-1.94, 5.5, 6.7, 7.6], "r²SCAN+rVV10": [-2.04, 0.83, 4.0, 5.5, 6.5], "optB88-vdW": [-2.03, 0.63, 6.2, 7.3, 8.0], "RPBE": [-2.03, 0.98, 2.5, 4.2, 5.4], "bonds_at_the_saddle": "C–F 1.71 Å", "log10_prefactor": 12.8}, {"step": "CCCHC(C)O* → CCCHCC* + O*", "times": "2/5", "rev-vdW-DF2": [-0.78, 1.23, 0.6, 2.8, 4.3], "r²SCAN+rVV10": [-0.78, 1.2, 0.9, 3.0, 4.6], "optB88-vdW": [-0.88, 1.28, 0.0, 2.3, 3.9], "RPBE": [-0.38, 1.44, -1.7, 0.9, 2.8], "bonds_at_the_saddle": "C–O 1.65 Å", "log10_prefactor": 13.6}, {"step": "Cu* → Cu(s)", "reaction_energy_eV": {"rev-vdW-DF2": 0.0, "r²SCAN+rVV10": 0.02, "optB88-vdW": -0.02, "RPBE": 0.13}}, {"step": "9/14 CuAl2(s) → 1/14 Cu9Al4(s) + Al*", "times": "4/9", "reaction_energy_eV": {"rev-vdW-DF2": 0.14, "r²SCAN+rVV10": 0.04, "optB88-vdW": 0.16, "RPBE": 0.14}}, {"step": "9/4 Cu(s) + Al* → 1/4 Cu9Al4(s)", "times": "4/9", "reaction_energy_eV": {"rev-vdW-DF2": -0.71, "r²SCAN+rVV10": -0.7, "RPBE": -0.72}}]}, {"dose": "Al(CH3CH(CH2)CH3)3", "sum": "1/7 Cu9Al4(s) + 2 Al(CH3CH(CH2)CH3)3(g) + 2/5 CCCHCC* + 21/5 F* + 2 O* → 9/7 CuAl2(s) + 11/10 CH3CH(CH3)CH3(g) + 49/10 CH3C(CH2)CH3(g) + 2 CO(g) + 21/5 HF(g)", "steps": [{"step": "Al(CH3CH(CH2)CH3)3(g) → Al(CH3CH(CH2)CH3)3*", "times": "2", "rev-vdW-DF2": [-1.13, 0.0, 4.8, 4.7, 4.7], "r²SCAN+rVV10": [-1.15, 0.0, 4.8, 4.7, 4.7], "optB88-vdW": [-1.31, 0.0, 4.8, 4.7, 4.7], "RPBE": [0.48, 0.48, -5.6, -4.6, -3.9]}, {"step": "Al(CH3CH(CH2)CH3)3* → Al(CH3CH(CH2)CH3)2* + CH3CH(CH2)CH3*", "times": "2", "rev-vdW-DF2": [-0.6, 0.06, 11.0, 11.2, 11.3], "r²SCAN+rVV10": [-0.83, 0.0, 11.9, 11.9, 11.9], "optB88-vdW": [-0.55, 0.09, 10.8, 10.9, 11.1], "RPBE": [-0.77, 0.21, 9.5, 9.9, 10.2], "bonds_at_the_saddle": "Al–C 2.10 Å", "log10_prefactor": 11.7}, {"step": "Al(CH3CH(CH2)CH3)2* → Al(CH3CH(CH2)CH3)* + CH3CH(CH2)CH3*", "times": "2", "rev-vdW-DF2": [-0.03, 0.51, 7.2, 8.1, 8.8], "r²SCAN+rVV10": [-0.21, 0.35, 8.9, 9.6, 10.0], "optB88-vdW": [0.1, 0.59, 6.4, 7.4, 8.2], "RPBE": [-0.27, 0.58, 6.5, 7.5, 8.3], "bonds_at_the_saddle": "Al–C 2.67 Å", "log10_prefactor": 12.6}, {"step": "Al(CH3CH(CH2)CH3)* → Al* + CH3CH(CH2)CH3*", "times": "9/10", "rev-vdW-DF2": [0.06, 0.76, 4.5, 5.9, 6.8], "r²SCAN+rVV10": [-0.02, 0.8, 4.1, 5.5, 6.5], "optB88-vdW": [0.06, 0.78, 4.3, 5.7, 6.7], "RPBE": [0.2, 0.97, 2.2, 4.0, 5.2], "bonds_at_the_saddle": "Al–C 2.37 Å", "log10_prefactor": 12.5}, {"step": "CH3CH(CH2)CH3* → CH3C(CH2)CH3* + H*", "times": "49/10", "rev-vdW-DF2": [0.55, 1.03, 3.1, 4.8, 6.0], "r²SCAN+rVV10": [0.52, 1.12, 2.2, 4.0, 5.3], "optB88-vdW": [0.56, 1.07, 2.7, 4.4, 5.7], "RPBE": [0.58, 1.19, 1.5, 3.4, 4.8], "bonds_at_the_saddle": "C–H 1.70 Å", "log10_prefactor": 13.9}, {"step": "CH3C(CH2)CH3* → CH3C(CH2)CH3(g)", "times": "49/10", "rev-vdW-DF2": [0.47, 0.47, 11.3, 11.9, 12.4], "r²SCAN+rVV10": [0.57, 0.57, 10.2, 11.0, 11.6], "optB88-vdW": [0.52, 0.52, 10.7, 11.5, 12.0], "RPBE": [-0.16, 0.0, 13.0, 13.1, 13.1], "log10_prefactor": 16.1}, {"step": "CCCHCC* → CCHCC* + C*", "times": "2/5", "rev-vdW-DF2": [0.84, 1.74, -5.2, -2.1, 0.2], "r²SCAN+rVV10": [0.95, 1.88, -6.7, -3.2, -0.8], "optB88-vdW": [0.75, 1.63, -4.1, -1.1, 1.0], "RPBE": [0.96, 1.71, -4.9, -1.8, 0.4], "bonds_at_the_saddle": "C–C 2.45 Å", "log10_prefactor": 13.2}, {"step": "CCHCC* → CHCC* + C*", "times": "2/5", "rev-vdW-DF2": [-0.06, 1.02, 3.0, 4.9, 6.2], "r²SCAN+rVV10": [-0.1, 0.96, 3.6, 5.4, 6.6], "optB88-vdW": [-0.1, 0.96, 3.7, 5.4, 6.6], "RPBE": [-0.11, 0.99, 3.3, 5.1, 6.4], "bonds_at_the_saddle": "C–C 2.23 Å", "log10_prefactor": 13.9}, {"step": "CHCC* → CCC* + H*", "times": "2/5", "rev-vdW-DF2": [1.65, -3.1, -0.3, 1.7], "r²SCAN+rVV10": [0.61, 1.69, -3.6, -0.6, 1.4], "optB88-vdW": [0.66, 1.66, -3.2, -0.4, 1.6], "RPBE": [0.7, 1.72, -3.9, -0.9, 1.2], "bonds_at_the_saddle": "C–H 1.69 Å", "log10_prefactor": 14.2}, {"step": "Al(CH3CH(CH2)CH3)* + H* → Al* + CH3CH(CH3)CH3*", "times": "11/10", "rev-vdW-DF2": [-0.16, 1.55, -3.4, -0.5, 1.5], "r²SCAN+rVV10": [0.0, 1.69, -4.8, -1.7, 0.5], "optB88-vdW": [-0.19, 1.6, -3.9, -0.9, 1.2], "RPBE": [-0.18, 1.65, -4.4, -1.4, 0.7], "bonds_at_the_saddle": "Al–C 2.19 Å, C–H 1.56 Å", "log10_prefactor": 13.1}, {"step": "CH3CH(CH3)CH3* → CH3CH(CH3)CH3(g)", "times": "11/10", "rev-vdW-DF2": [0.34, 0.34, 11.9, 12.4, 12.7], "r²SCAN+rVV10": [0.34, 0.34, 11.9, 12.4, 12.7], "optB88-vdW": [0.42, 0.42, 11.0, 11.6, 12.0], "RPBE": [-0.17, 0.0, 13.0, 13.1, 13.1], "log10_prefactor": 15.4}, {"step": "CCC* → C2* + C*", "times": "2/5", "rev-vdW-DF2": [0.56, 1.51, -2.5, 0.2, 2.1], "r²SCAN+rVV10": [0.51, 1.56, -3.1, -0.2, 1.7], "optB88-vdW": [0.51, 1.48, -2.2, 0.5, 2.3], "RPBE": [0.75, 1.55, -3.0, -0.2, 1.8], "bonds_at_the_saddle": "C–C 1.95 Å", "log10_prefactor": 13.5}, {"step": "1/14 Cu9Al4(s) + Al* → 9/14 CuAl2(s)", "times": "2", "reaction_energy_eV": {"rev-vdW-DF2": -0.14, "r²SCAN+rVV10": -0.04, "optB88-vdW": -0.16, "RPBE": -0.14}}, {"step": "C2* → 2 C*", "times": "2/5", "rev-vdW-DF2": [0.2, 1.51, -3.0, -0.2, 1.7], "r²SCAN+rVV10": [0.33, 1.71, -5.1, -1.9, 0.2], "optB88-vdW": [0.16, 1.45, -2.4, 0.3, 2.1], "RPBE": [0.11, 1.6, -3.9, -1.0, 1.1], "bonds_at_the_saddle": "C–C 2.15 Å", "log10_prefactor": 13.1}, {"step": "C* + O* → CO*", "times": "2", "rev-vdW-DF2": [1.52, 2.09, -9.1, -5.2, -2.5], "r²SCAN+rVV10": [1.65, 2.23, -10.5, -6.4, -3.5], "optB88-vdW": [1.73, 2.18, -10.1, -6.0, -3.2], "RPBE": [1.18, 1.85, -6.6, -3.2, -0.7], "bonds_at_the_saddle": "C–O 1.94 Å", "log10_prefactor": 13.1}, {"step": "CO* → CO(g)", "times": "2", "rev-vdW-DF2": [0.7, 0.7, 9.4, 10.6, 11.4], "r²SCAN+rVV10": [0.74, 0.74, 8.9, 10.2, 11.1], "optB88-vdW": [0.67, 0.67, 9.7, 10.8, 11.6], "RPBE": [0.06, 0.06, 13.0, 13.1, 13.1], "log10_prefactor": 16.7}, {"step": "F* + H* → HF*", "times": "21/5", "rev-vdW-DF2": [1.54, 1.57, -3.4, -0.6, 1.4], "r²SCAN+rVV10": [1.84, 1.87, -6.7, -3.3, -0.9], "optB88-vdW": [1.62, 1.67, -4.5, -1.5, 0.6], "RPBE": [1.45, 1.59, -3.7, -0.8, 1.2], "bonds_at_the_saddle": "F–H 1.13 Å", "log10_prefactor": 13.1}, {"step": "HF* → HF(g)", "times": "21/5", "rev-vdW-DF2": [0.26, 0.26, 11.5, 11.9, 12.2], "r²SCAN+rVV10": [0.27, 0.27, 11.5, 11.9, 12.1], "optB88-vdW": [0.27, 0.27, 11.4, 11.8, 12.1], "RPBE": [0.06, 0.06, 13.0, 13.1, 13.1], "log10_prefactor": 14.2}]}]}, "competing_reactions": {"fastest_steps_of_each_reactant_and_ligand": {"Cu(hfac)(vtms)*": [{"step": "Cu(hfac)(vtms)* → Cu(vtms)* + hfac*", "values": "as above"}, {"step": "Cu(hfac)(vtms)* → Cu(hfac)* + vtms*", "rev-vdW-DF2": [-0.89, 0.24, 10.6, 11.0, 11.4], "r²SCAN+rVV10": [-1.03, 0.25, 10.4, 10.9, 11.3], "optB88-vdW": [-0.76, 0.25, 10.5, 11.0, 11.3], "RPBE": [-0.45, 0.2, 11.0, 11.4, 11.7], "bonds_at_the_saddle": "Cu–C 2.54 Å", "log10_prefactor": 13.1}, {"step": "Cu(hfac)(vtms)* + H* → Cu(vtms)* + Hhfac*", "note": "Its top isn't a converged saddle, but is held where a learned potential's was.", "rev-vdW-DF2": [-0.34, 0.75, 5.8, 7.2, 8.1], "r²SCAN+rVV10": [-0.51, 1.2, 1.1, 3.3, 4.8], "optB88-vdW": [-0.09, 0.84, 4.9, 6.4, 7.5], "RPBE": [-0.13, 1.02, 3.0, 4.8, 6.1], "log10_prefactor": 13.8}, {"step": "Cu(hfac)(vtms)* → Cu(hfac)(vtms)(g)", "rev-vdW-DF2": [2.15, 2.15, -4.1, -0.2, 2.5], "r²SCAN+rVV10": [2.47, 2.47, -7.5, -3.0, 0.1], "optB88-vdW": [2.48, 2.48, -7.6, -3.1, 0.0], "RPBE": [0.21, 0.21, 13.0, 13.1, 13.1], "log10_prefactor": 18.7}], "Al(CH3CH(CH2)CH3)3*": [{"step": "Al(CH3CH(CH2)CH3)3* → Al(CH3CH(CH2)CH3)2* + CH3CH(CH2)CH3*", "values": "as above"}, {"step": "Al(CH3CH(CH2)CH3)3* → Al(CH3CH(CH2)CH3)3(g)", "rev-vdW-DF2": [1.13, 1.13, 6.3, 8.3, 9.7], "r²SCAN+rVV10": [1.15, 1.15, 6.1, 8.1, 9.5], "optB88-vdW": [1.31, 1.31, 4.4, 6.7, 8.3], "RPBE": [-0.48, 0.0, 13.0, 13.1, 13.1], "log10_prefactor": 18.2}], "vtms*": [{"step": "vtms* → vtms(g)", "values": "as above"}, {"step": "vtms* → Si(CH3)3* + CH2CH*", "rev-vdW-DF2": [0.06, 1.19, -0.6, 1.6, 3.2], "r²SCAN+rVV10": [-0.11, 1.13, 0.1, 2.2, 3.7], "optB88-vdW": [0.13, 1.31, -1.8, 0.6, 2.3], "RPBE": [0.03, 1.38, -2.5, 0.0, 1.8], "bonds_at_the_saddle": "C–Si 2.52 Å", "log10_prefactor": 12.2}, {"step": "vtms* → Si(CH3)2(CHCH2)* + CH3*", "rev-vdW-DF2": [0.2, 1.44, -2.0, 0.6, 2.5], "r²SCAN+rVV10": [0.04, 1.28, -0.4, 2.0, 3.7], "optB88-vdW": [0.24, 1.55, -3.2, -0.3, 1.7], "RPBE": [0.37, 1.65, -4.2, -1.2, 1.0], "bonds_at_the_saddle": "Si–C 2.48 Å", "log10_prefactor": 13.3}], "hfac*": [{"step": "hfac* → CF2C(O)CHC(CF3)O* + F*", "values": "as above"}, {"step": "hfac* → CF3CCHC(CF3)O* + O*", "values": "as above"}, {"step": "hfac* → CF3C(O)CC(CF3)O* + H*", "rev-vdW-DF2": [0.4, 1.56, -1.8, 0.8, 2.7], "r²SCAN+rVV10": [0.22, 1.52, -1.3, 1.3, 3.1], "optB88-vdW": [0.38, 1.63, -2.5, 0.2, 2.2], "RPBE": [0.41, 1.61, -2.3, 0.4, 2.4], "bonds_at_the_saddle": "C–H 1.63 Å", "log10_prefactor": 14.6}], "CH3CH(CH2)CH3*": [{"step": "CH3CH(CH2)CH3* → CH3C(CH2)CH3* + H*", "values": "as above"}]}, "the_precursor_alone": {"about": "One dose and purge of the precursor on the clean face at 400 °C, in rev-vdW-DF2's simulation.", "gases_given_off_less_taken_up_per_nm2": {"Cu(hfac)(vtms)(g)": -1.2, "vtms(g)": 1.2}, "left_on_each_nm2": {"F*": 7.3, "Al*": 4.3, "O*": 2.1, "CCCHCC*": 0.86, "Cu*": 0.63, "CCCHC(C)O*": 0.35}, "one_of_its_routes": "CuAl2(s) + Cu(hfac)(vtms)(g) → 2 CuAl(s) + vtms(g) + CCCHC(C)O* + 6 F* + O*", "steps": [{"step": "Cu(hfac)(vtms)(g) → Cu(hfac)(vtms)*", "values": "as above"}, {"step": "Cu(hfac)(vtms)* → Cu(vtms)* + hfac*", "values": "as above"}, {"step": "hfac* → CF2C(O)CHC(CF3)O* + F*", "values": "as above"}, {"step": "CF2C(O)CHC(CF3)O* → CF3C(O)CHC(CF)O* + F*", "values": "as above"}, {"step": "CF3C(O)CHC(CF)O* → CF2C(O)CHC(CF)O* + F*", "values": "as above"}, {"step": "CF2C(O)CHC(CF)O* → CC(O)CHC(CF2)O* + F*", "values": "as above"}, {"step": "Cu(vtms)* → Cu* + vtms*", "values": "as above"}, {"step": "CC(O)CHC(CF2)O* → CCCHC(CF2)O* + O*", "values": "as above"}, {"step": "vtms* → vtms(g)", "values": "as above"}, {"step": "CCCHC(CF2)O* → CCCHC(CF)O* + F*", "values": "as above"}, {"step": "CCCHC(CF)O* → CCCHC(C)O* + F*", "values": "as above"}, {"step": "Cu* → Cu(s)", "values": "as above"}, {"step": "CuAl2(s) → CuAl(s) + Al*", "reaction_energy_eV": {"rev-vdW-DF2": 0.08, "r²SCAN+rVV10": -0.05, "optB88-vdW": 0.08, "RPBE": 0.08}}, {"step": "Cu(s) + Al* → CuAl(s)", "reaction_energy_eV": {"rev-vdW-DF2": -0.46, "r²SCAN+rVV10": -0.43, "optB88-vdW": -0.48, "RPBE": -0.46}}]}, "by_thermodynamics": {"about": "Each reactant's most favourable overall reaction by itself or with the film, whatever its rate, among the calculated solids and this network's gases, by rev-vdW-DF2's free energy at 300 °C.", "Cu(hfac)(vtms)": {"reaction": "49/3 CuAl2(s) + Cu(hfac)(vtms)(g) → 2/3 Al2O3(s) + 3 Al4C3(s) + 2 AlF3(s) + 52/3 CuAl(s) + SiC(s) + 13/2 H2(g)", "electronic energy, and free energy at 200, 300 and 400 °C with each gas at 1 bar, in eV": {"rev-vdW-DF2": [-26.06, -28.66, -28.89, -29.12], "r²SCAN+rVV10": [-29.19, -31.79, -32.02, -32.25], "optB88-vdW": [-29.01, -31.61, -31.84, -32.07], "RPBE": [-19.35, -21.95, -22.18, -22.41]}, "agreement": "The functionals agree on the sign at 300 °C, where they differ by up to 9.84 eV, or 34% of its mean size."}, "Al(CH3CH(CH2)CH3)3": {"reaction": "15 CuAl2(s) + Al(CH3CH(CH2)CH3)3(g) → 4 Al4C3(s) + 15 CuAl(s) + 27/2 H2(g)", "electronic energy, and free energy at 200, 300 and 400 °C with each gas at 1 bar, in eV": {"rev-vdW-DF2": [-0.11, -8.96, -10.18, -11.41], "r²SCAN+rVV10": [-1.22, -10.07, -11.29, -12.53], "optB88-vdW": [-2.21, -11.07, -12.28, -13.52], "RPBE": [4.14, -4.71, -5.93, -7.16]}, "agreement": "The functionals agree on the sign at 300 °C, where they differ by up to 6.35 eV, or 64% of its mean size."}}, "decomposition_in_the_gas": {"method": "Single points in Gaussian bases in our DFT code, on PBE0-D3(BJ) structures, for the single steps that a search with the learned potential OrbMol-v2 found likeliest. Saddles have transition-state theory's rates, and bonds that break without one a ceiling, from rejoining at every collision. The rates are for 10 Pa of the vapour in 100 Pa of N2, and are forward ones alone, so less is lost where the products rejoin. Surfaces, chains and routes of several steps aren't counted, and can be far faster. Against 5 measured rates of silanes' and aluminium alkyls' eliminations at high pressure, the rates were off by a mean factor of 18.1 in ωB97M-V, 19.8 in PBE0-D3(BJ) and 86.0 in r²SCAN-D4. As free-energy barriers, in ωB97M-V, 8 differences between them of over 0.2 eV (0.68 on average) were 29% off, and 100% had the right sign. So ωB97M-V missed our pass mark (tenfold, with differences under 50% off and 85% right in sign). No transition metal's rate was checked, nor the slowing at low pressure. These rates aren't in the simulation.", "Cu(hfac)(vtms)": {"fastest_at_400_°C": "Cu(hfac)(vtms) → Cu(hfac) + vtms", "log10 of a ceiling on the calculated channels' forward rate per second at 200, 300 and 400 °C": {"ωB97M-V": [1.1, 4.4, 6.4], "PBE0-D3(BJ)": [-0.4, 3.1, 5.6], "r²SCAN-D4": [-4.1, 0.1, 3.0], "ωB97M(2)": [-2.0, 1.8, 4.5], "CCSD(T)": [-1.2, 2.4, 5.0]}}, "Al(CH3CH(CH2)CH3)3": {"fastest_at_400_°C": "Al(CH3CH(CH2)CH3)3 → AlH(CH3CH(CH2)CH3)2 + CH3C(CH2)CH3", "doubts": ["Some of these results are doubtful; see the notes after them."], "log10 of the calculated channels' forward rate per second at 200, 300 and 400 °C": {"ωB97M-V": [1.4, 3.6, 5.1], "PBE0-D3(BJ)": [2.2, 4.3, 5.7], "r²SCAN-D4": [3.6, 5.4, 6.4], "ωB97M(2)": [1.1, 3.3, 4.9], "CCSD(T)": [1.1, 3.3, 4.9]}, "notes_on_the_results": {"doubts": ["This molecule is one of the check's. At 140 °C and high pressure, ωB97M-V's rate for single molecules is 280 times too fast."]}}}}, "simulated_growth": {"about": "Simulated every 25 °C. Growth is the metal's atoms a nm² in the last cycle, and counts from 0.15. It's unlimited, as in chemical vapour deposition, if it's over 30 or if a dose of the precursor by itself still deposits over a quarter as much after 200 to 1,900 s of it, on the shared steps, which lack any traps or routes that this cycle's add. That deposit may then still be changing, by tenfold or more. What one reactant deposits otherwise is named at about that share, and etching is a net loss of the metal. Such rates assume an endless supply of gas. Self-limited growth needn't be saturated, since the cycle may clear the residues that stop a reactant by itself. A window is where growth is self-limited, the metal's share of the deposit is within 9 at.% of the film's, the precursor doesn't go on depositing with its residues, and no foreign solid is named. One is named only if it's favoured at the end of every dose (in unlimited growth, of the precursor's), among the elements and the incomplete set of compounds, nearly all binary, that were calculated. The face also has to hold over one atom a nm² of each of its foreign elements, even if only in whole ligands, so a solid may be favoured within a window too. Of several, the one that gains most for each of its atoms is named, though another may be more stable. All four functionals put every checked deposition from a halide, a carbonyl or RuO4 too far uphill, by about half of its enthalpy's mean size, so a lack of growth, or etching, may be false even where they agree.", "doubt": "As the precursor lands, a ligand already lets go of much of its hold on the metal, so its binding includes that, and its first barriers aren't those of the whole molecule. Whether a search finds such a form is partly chance, and can make similar precursors' binding differ by over 2 eV. The precursor's carbon has no sink in the model's main runs, so any that stays shuts the face, and limits the growth by assumption. A lack of deposition by the precursor alone, or a window's upper end, is therefore no sign that it's stable. In the other limit, if its carbon can also become graphite with no barrier, which may be too easy, the precursor alone still stops up to 650 °C in rev-vdW-DF2. Other residues, or fragments that don't reach bare C, can still shut the face, so that is no sign of stability either. Near or below the simulated amounts of F*, DFT's layers rebuild the face or react, so their saturation is unsure, and a real face may go on reacting.", "rev-vdW-DF2": {"outcomes": {"50 °C": "no growth of CuAl2, with solid AlF3 favoured", "75 to 150 °C": "no growth of CuAl2, with solid AlF3 favoured; the co-reactant by itself, from the clean face, goes on depositing its own metal", "175 to 425 °C": "no growth of CuAl2, with solid C favoured; the co-reactant by itself, from the clean face, goes on depositing its own metal", "450 to 500 °C": "the cycles deposit an excess of the co-reactant's metal, with solid Al2O3 favoured; the co-reactant by itself, from the clean face, goes on depositing its own metal", "525 to 650 °C": "the cycles deposit an excess of the co-reactant's metal, off the film's composition, with solid Al2O3 favoured; the co-reactant by itself, from the clean face, goes on depositing its own metal"}, "°C": [100, 150, 200, 250, 300, 350, 400], "Cu in a cycle": [0, 0, 0, 0, 0, 0, 0], "Al in a cycle": [0, 0, 0, 0, 0, 0, 0], "Cu from the precursor alone, with no sink for its carbon": [0, 0, 0, 0, 0, 0, 0], "Cu from the precursor alone, if its residues can form solids, and its carbon graphite, with no barrier": [0, 0, 0, 0, 0, 0, 0], "atoms from Al(CH3CH(CH2)CH3)3 alone, in one dose after a long exposure of the clean face": [11, 320, 5100, 50000, 330000, 1400000, 2900000], "still_changing_in_the_last_cycle": "450 to 500 °C", "C left in broken ligands by its first dose": [8.1, 7.2, 6.5, 6.2, 6.2, 6.1, 6.0], "at_400_°C_where_the_cycles_give_no_growth": {"left_on_each_nm2": {"F*": 7.2, "Al*": 5.4, "O*": 2.3, "CCCHCC*": 1.1}}}, "r²SCAN+rVV10": {"outcomes": {"50 to 75 °C": "no growth of CuAl2, with solid AlF3 favoured", "100 °C": "no growth of CuAl2, with solid AlF3 favoured; the co-reactant by itself, from the clean face, goes on depositing its own metal", "125 to 250 °C": "no growth of CuAl2, with solid C favoured; the co-reactant by itself, from the clean face, goes on depositing its own metal", "275 °C": "no growth of CuAl2, with solid AlF3 favoured; the co-reactant by itself, from the clean face, goes on depositing its own metal", "300 to 425 °C": "no growth of CuAl2, with solid C favoured; the co-reactant by itself, from the clean face, goes on depositing its own metal", "450 to 650 °C": "the cycles deposit an excess of the co-reactant's metal, with solid Al2O3 favoured; the co-reactant by itself, from the clean face, goes on depositing its own metal"}, "°C": [100, 150, 200, 250, 300, 350, 400], "Cu in a cycle": [0, 0, 0, 0, 0, 0, 0], "Al in a cycle": [0, 0, 0, 0, 0, 0, 0], "Cu from the precursor alone, with no sink for its carbon": [0, 0, 0, 0, 0, 0, 0], "Cu from the precursor alone, if its residues can form solids, and its carbon graphite, with no barrier": [0, 0, 0, 0, 0, 0, 0], "atoms from Al(CH3CH(CH2)CH3)3 alone, in one dose after a long exposure of the clean face": [1.2, 42, 750, 8400, 65000, 360000, 1400000], "still_changing_in_the_last_cycle": "450 to 600 °C", "C left in broken ligands by its first dose": [9.2, 7.8, 7.2, 7.1, 7.0, 6.5, 6.1], "at_400_°C_where_the_cycles_give_no_growth": {"left_on_each_nm2": {"F*": 7.3, "Al*": 5.0, "O*": 2.1, "CCCHCC*": 0.84}}}, "optB88-vdW": {"outcomes": {"50 °C": "no growth of CuAl2, with solid AlF3 favoured", "75 to 100 °C": "no growth of CuAl2, with solid AlF3 favoured; the co-reactant by itself, from the clean face, goes on depositing its own metal", "125 to 425 °C": "no growth of CuAl2, with solid C favoured; the co-reactant by itself, from the clean face, goes on depositing its own metal", "450 to 550 °C": "the cycles deposit an excess of the co-reactant's metal, with solid Al2O3 favoured; the co-reactant by itself, from the clean face, goes on depositing its own metal", "575 to 650 °C": "the cycles deposit an excess of the co-reactant's metal, off the film's composition, with solid Al2O3 favoured; the co-reactant by itself, from the clean face, goes on depositing its own metal"}, "°C": [100, 150, 200, 250, 300, 350, 400], "Cu in a cycle": [0, 0, 0, 0, 0, 0, 0], "Al in a cycle": [0, 0, 0, 0, 0, 0, 0], "Cu from the precursor alone, with no sink for its carbon": [0, 0, 0, 0, 0, 0, 0], "Cu from the precursor alone, if its residues can form solids, and its carbon graphite, with no barrier": [0, 0, 0, 0, 0, 0, 0], "atoms from Al(CH3CH(CH2)CH3)3 alone, in one dose after a long exposure of the clean face": [2.5, 76, 1400, 15000, 120000, 620000, 2400000], "still_changing_in_the_last_cycle": "450 to 550 °C", "C left in broken ligands by its first dose": [7.4, 6.5, 6.2, 6.2, 6.2, 6.2, 6.1], "at_400_°C_where_the_cycles_give_no_growth": {"left_on_each_nm2": {"F*": 7.2, "Al*": 5.3, "O*": 2.3, "CCCHCC*": 1.0}}}, "RPBE": {"outcomes": {"50 to 100 °C": "no growth of CuAl2, with solid Al2O3 favoured", "125 to 650 °C": "no growth of CuAl2, with solid C favoured"}, "°C": [100, 150, 200, 250, 300, 350, 400], "Cu in a cycle": [0, 0, 0, 0, 0, 0, 0], "Al in a cycle": [0, 0, 0, 0, 0, 0, 0], "Cu from the precursor alone, with no sink for its carbon": [0, 0, 0, 0, 0, 0, 0], "Cu from the precursor alone, if its residues can form solids, and its carbon graphite, with no barrier": [0, 0, 0, 0, 0, 0, 0], "C left in broken ligands by its first dose": [2.0, 2.3, 1.6, 1.4, 1.4, 1.5, 1.5], "at_400_°C_where_the_cycles_give_no_growth": {"left_on_each_nm2": {"Al*": 7.0, "F*": 4.3, "O*": 1.6, "Cu*": 1.1}, "most_limiting_step": "The face is still slowly filling with C, F and O, of which the doses remove less than they bring."}}, "rev-vdW-DF2, if every adsorbate crowds every other": {"50 to 75 °C": "no growth of CuAl2, with solid AlF3 favoured", "100 to 150 °C": "no growth of CuAl2, with solid AlF3 favoured; the co-reactant by itself, from the clean face, goes on depositing its own metal", "175 to 650 °C": "no growth of CuAl2, with solid C favoured; the co-reactant by itself, from the clean face, goes on depositing its own metal"}}, "one_simulated_cycle": {"about": "Cycle 100 of rev-vdW-DF2's simulation at 400 °C, on each nm². Only the largest amounts are given.", "doses": [{"dose": "Cu(hfac)(vtms)", "gases_given_off_less_taken_up": {}, "left_after_its_purge": {"F*": 7.2, "Al*": 5.4, "O*": 2.3, "CCCHCC*": 1.1, "Cu*": 0.44, "CCCHC(C)O*": 0.096}, "change_in_solids": {}}, {"dose": "Al(CH3CH(CH2)CH3)3", "gases_given_off_less_taken_up": {}, "left_after_its_purge": {"F*": 7.2, "Al*": 5.4, "O*": 2.3, "CCCHCC*": 1.1, "Cu*": 0.44, "CCCHC(C)O*": 0.096}, "change_in_solids": {}}]}, "simulated_window_up_to_400_°C": {"rev-vdW-DF2": "none", "r²SCAN+rVV10": "none", "optB88-vdW": "none", "RPBE": "none", "agreement": "No functional has one.", "rev-vdW-DF2, if every adsorbate crowds every other": "none"}}